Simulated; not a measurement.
{"formula": "Pr2O3", "space_group": "P-3m1", "property": "refractive index and optical absorption", "method": {"name": "r²SCAN by independent particles, moved to HSE06's gap, without excitons, local fields, phonons or spin–orbit coupling", "program": "our DFT code", "known_error": "We have no test with 4f electrons held in the core, and in our tests on 54 other crystals with direct gaps over 1.2 eV, it missed the refractive index measured below the gap by 3% on average."}, "notes": ["The 4f electrons of Pr are held in the core, so every transition from or to them is missing, and the real crystal can absorb light below these onsets.", "The remaining notes are on the crystal's structure and ground state.", "Pr is calculated as trivalent, with its 4f electrons held in the core, so their moment and levels are left out. Its PAW file is pslibrary's, regenerated with an added f projector that was set by agreement with VASP.", "Pr's filled 4f level can really lie above the anions' bands, and narrow the gap greatly.", "The gap in r²SCAN is usually too narrow, unless a real 4f level lies inside it."], "values": {"refractive_index_at_long_wavelengths": 2.03, "electronic_permittivity": 4.14, "refractive_index_at_589_nm": 2.07, "refractive_index_at_589_nm_by_polarisation": {"across c": 2.08, "along c": 2.05}, "birefringence_at_long_wavelengths": 0.03, "birefringence_at_589_nm": 0.031, "abbe_number": 38, "onset_of_direct_absorption_at_1_per_μm_eV": 5.77, "onset_above_band_gap_eV": 0.59, "onset_of_direct_absorption_at_10_per_μm_eV": 5.93, "direct_absorption_at_589_nm_per_μm": 0, "efficiency_of_an_ideal_solar_cell_0.5_μm_thick_by_direct_absorption_percent": 0.0}, "structure": {"cell": {"a": 3.895, "c": 6.086}, "sites": [["Pr", "2d", "1/3", "2/3", 0.2476], ["O", "1a", 0, 0, 0], ["O", "2d", "1/3", "2/3", 0.6453]], "relaxed_in": "r²SCAN", "starting_structure": "a calculated one from the Materials Project"}, "measured": ["The measured optical gap is 3.9 eV, at an unstated temperature, on a single crystal, taken here to be of the form with space group P-3m1 (quoted by Boust et al., arXiv:2110.00400, 2021). The calculation holds the 4f electrons of Pr in the core, and so leaves out their levels, which may set a measured gap.", "A measured optical gap includes the effect of vibrations, which usually narrow it, by as much as 1 eV in the widest gaps. The exciton's binding lowers it too, and only some calculations include that. It can lie above a calculated one where the gap is indirect or forbidden, or where it is read from a Tauc plot, which depends on the kind of transition that is assumed."], "ground_state": {"method": "r²SCAN", "program": "our DFT code", "energy_above_hull_meV_per_atom": 0, "magnetic_order_without_4f_moments": "none"}, "notes_on_the_results": {"notes": ["Every transition is moved up by 1.04 eV, which makes the least direct gap 5.54 eV, as in HSE06. The band gap in HSE06 is 5.18 eV, and without phonons nothing is absorbed between the two.", "The transition across r²SCAN's least direct gap, at K, is weak: its Kane energy 2|p|²/m is 0.12 eV, as a mean over polarisations (0.00 across c and 0.35 along c). The first transition at that point whose mean Kane energy is 1 eV or more lies 1.43 eV higher.", "Some polarisation reaches 1 per μm at 5.65 eV, and at 5.79 eV all of them do, a spread of 0.14 eV. By axis, it is first reached at 5.79 eV across c and 5.65 eV along c.", "Up to 13 eV, the mean ε₂, smoothed by 0.1 eV, has peaks of 4.6 at 7.1 eV, 7.8 at 8.4 eV, 7.9 at 10.9 eV and 1.8 at 12.7 eV.", "The onsets share the error of HSE06's gap. In our tests on crystals other than halides to which it gave 4 to 6 eV, HSE06 missed 14 measured band gaps by 0.4 eV on average, nearly always too narrow, and 28 edges of absorption by as much, either way."]}, "run_times": {"this_property": ["Our DFT code, HSE06 single point with band energies (5 atoms, 75 k-points, bands at 8 k-points): 32 s on 16 vCPUs (AMD EPYC).", "Our DFT code, r²SCAN single point with independent-particle optics, 2 runs (5 atoms, 243 k-points): 5 s (1 k-point for the optics, 21 empty bands) and 48 s (28 empty bands, k·p interpolation between the k-points) on 4 vCPUs (AMD EPYC).", "Together these used 12 vCPU-minutes."]}}